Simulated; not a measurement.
{"formula": "SrGa2O4", "space_group": "P2_1/c", "property": "relaxed structure and formation energy", "method": {"name": "r²SCAN", "program": "dft", "known_error": "On oxides and halides in our tests, it missed measured formation enthalpies by 0.07 eV per atom and volumes by 1% on average. Its competing phases and elements may have used one too. Put on one zero, their energies agreed within 0.13 meV per atom in nine of ten, but about one magnetic run in fifty ended in another state."}, "notes": ["A learned potential took the relaxation's first steps, and DFT finished it. No distortion of lower symmetry was looked for, except any that an order of spins or orbitals brings, so the crystal may be unstable against one.", "The hull is built from a list of measured and predicted phases of these elements, in the same method. Most of those were relaxed by a learned potential and then loosely by DFT, which in a few left the potential's cell as it was.", "A label such as Sr1 counts that element's sites, in the structure's order.", "The formation energy is relative to fcc Sr (ferromagnetic in r²SCAN, unlike the real metal; the moments lower that metal by about 8 meV per Sr atom), α-Ga and O₂ molecules.", "The gap in r²SCAN is typically 20 to 30% too narrow, by our tests."], "values": {"formation_energy_eV_per_atom": -2.46, "energy_above_hull_meV_per_atom": 0, "cohesive_energy_eV_per_atom": 5.15, "band_gap_eV": 3.42, "gap_is_direct": true, "least_direct_gap_eV": 3.42, "density_g_per_cm3": 4.89, "volume_Å3_per_atom": 14.11, "magnetic_order": "none", "dimensions_of_bonding": 3, "is_polar": false, "nearest_neighbours_Å": {"Ga–O": 1.82, "Sr–O": 2.41}, "neighbours": {"Sr1": "7 O at 2.48 to 2.77 Å", "Sr2": "7 O at 2.41 to 3.09 Å [1 more O at 3.28 Å]", "Ga1, Ga2, Ga3 and Ga4": "4 O at 1.82 to 1.89 Å [GaO₄ tetrahedron, angles 98 to 122°]", "O1 and O5": "2 Ga at 1.83 to 1.85 Å (118 to 121° apart) and 2 Sr (1 at 2.49 to 2.55 and 1 at 2.97 to 3.09 Å)", "O2, O3 and O8": "2 Ga at 1.85 to 1.89 Å (110 to 116° apart) and 2 Sr at 2.49 to 2.74 Å", "O4 and O7": "2 Ga at 1.82 to 1.85 Å (109 to 122° apart) and 1 Sr at 2.41 to 2.48 Å", "O6": "2 Ga at 1.84 and 1.86 Å (139° apart) and 2 Sr at 2.62 and 2.77 Å"}, "shortest_distances_of_other_pairs_Å": {"Ga–Ga": 3.0, "Sr–Ga": 3.34}, "lowest_mixture_of_other_formulas": [{"formula": "Sr3Ga4O9", "space_group": "P-1", "share_of_atoms": 0.571, "formation_energy_eV_per_atom": -2.548, "structure_is_from": "the Materials Project"}, {"formula": "SrGa4O7", "space_group": "C2/c", "share_of_atoms": 0.429, "formation_energy_eV_per_atom": -2.302, "structure_is_from": "the Materials Project"}], "energy_above_that_mixture_meV_per_atom": -18}, "measured": ["Measured on SrGa2O4 (phase not stated): optical gap 4.7 eV (optical absorption).", "Measured: volume 14.42 Å³/atom (diffraction)."], "structure": {"cell": {"a": 8.119, "b": 10.752, "c": 12.002, "beta": 131.05}, "sites": [["Sr", "4e", 0.2035, 0.1532, 0.1994], ["Sr", "4e", 0.2208, 0.6089, 0.2256], ["Ga", "4e", 0.1683, 0.1144, 0.905], ["Ga", "4e", 0.2585, 0.6142, 0.9296], ["Ga", "4e", 0.3486, 0.1371, 0.5677], ["Ga", "4e", 0.4025, 0.6348, 0.593], ["O", "4e", 0.0829, 0.5353, 0.7498], ["O", "4e", 0.1056, 0.2413, 0.4542], ["O", "4e", 0.1852, 0.7164, 0.4163], ["O", "4e", 0.2449, 0.5197, 0.0524], ["O", "4e", 0.3165, 0.0266, 0.0794], ["O", "4e", 0.3144, 0.1165, 0.8355], ["O", "4e", 0.4524, 0.135, 0.472], ["O", "4e", 0.4637, 0.7176, 0.7516]], "relaxed_in": "r²SCAN", "before_relaxation": {"source": "a calculated one from the Materials Project", "space_group": "P2_1/c", "cell": {"a": 8.105, "b": 10.757, "c": 12.006, "beta": 131.06}, "sites": [["Sr", "4e", 0.2044, 0.1534, 0.1999], ["Sr", "4e", 0.2192, 0.6078, 0.2257], ["Ga", "4e", 0.1699, 0.1145, 0.9059], ["Ga", "4e", 0.2574, 0.6126, 0.9293], ["Ga", "4e", 0.3501, 0.1378, 0.5693], ["Ga", "4e", 0.3999, 0.636, 0.5919], ["O", "4e", 0.0797, 0.5334, 0.7495], ["O", "4e", 0.1057, 0.2418, 0.4552], ["O", "4e", 0.183, 0.7176, 0.4149], ["O", "4e", 0.245, 0.5189, 0.0533], ["O", "4e", 0.3163, 0.0259, 0.0799], ["O", "4e", 0.3159, 0.1176, 0.8362], ["O", "4e", 0.4529, 0.1346, 0.4727], ["O", "4e", 0.4614, 0.7192, 0.7505]]}}, "notes_on_the_results": {"notes": ["Through its 7 O, Sr1 shares edges with 2 Sr and 3 Ga, and corners with 2 Sr and 8 Ga. Through its 7 O, Sr2 shares edges with 2 Sr and 2 Ga, and corners with 2 Sr and 10 Ga. Through their 4 O, Ga1 and Ga4 each share edges with 2 Sr, and corners with 4 Sr and 4 Ga (Ga–O–Ga 110 to 139°). Through its 4 O, Ga2 shares corners with 6 Sr and 4 Ga (Ga–O–Ga 109 to 122°). Through its 4 O, Ga3 shares an edge with 1 Sr, and corners with 4 Sr and 4 Ga (Ga–O–Ga 109 to 122°).", "Another structure of this formula, one built by analogy with a form of SrAl₂O₄, in space group P2_1, lies 8 meV per atom above the crystal.", "The relaxed crystal is itself among the listed phases, one from the Materials Project, and the Materials Project or the COD lists a sample in its space group.", "No moments survive from a start with parallel spins.", "The band gap is direct, at Γ."]}, "run_times": {"relaxation_and_ground_state": ["The learned potential PET-MAD, first guess at the structure, which DFT may not use (56 atoms): 14 s on 4 vCPUs (Intel Xeon).", "r²SCAN single point, 2 runs (56 atoms): 24 s (54 k-points) and 25 s (16 k-points, spin-polarised) on 16 vCPUs (AMD EPYC).", "r²SCAN relaxation (56 atoms, 16 k-points, 5 steps): 23 s on 16 vCPUs (AMD EPYC).", "r²SCAN single point with band energies, 2 runs (56 atoms, 16 k-points): 24 s (bands at 21 k-points) and 45 s (bands at 59 k-points) on 16 vCPUs (AMD EPYC).", "Together these used 39 vCPU-minutes."]}}